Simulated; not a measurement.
{"formula": "Ca3Ga3TaSi2O14", "space_group": "P321", "property": "relaxed structure and ground state", "method": {"name": "vdW-DF-cx", "program": "VASP 6.6.1", "in_general": "The crystal is relaxed with density functional theory in VASP, a plane-wave PAW code, using vdW-DF-cx, a nonlocal van der Waals functional, with spin. DFT starts from a learned potential's guess (PET-MAD or PET-OMat) where that lies near the starting structure, and from the starting structure too where the guess goes far. A few collinear magnetic orders are tried wherever a moment survives, and the relaxation keeps the starting symmetry unless such an order lowers it. All this is at 0 K, for perfectly ordered crystals, without zero-point energy, spin–orbit coupling or a Hubbard U. VASP gives the energies, forces and stresses, and our own optimiser moves the atoms and the cell, with the stress corrected for the finite cutoff."}, "values": {"volume_Å3_per_atom": 12.31, "density_g_per_cm3": 4.64, "formation_energy_eV_per_atom": -2.759, "band_gap_eV": 4.07, "least_direct_gap_eV": 4.13, "magnetic_order": "none"}, "structure": {"cell": {"a": 8.096, "c": 4.988}, "sites": [["Ca", "3e", 0.4244, 0, 0], ["Ga", "3f", 0.7468, 0, 0.5], ["Ta", "1a", 0, 0, 0], ["Si", "2d", "1/3", "2/3", 0.5515], ["O", "2d", "1/3", "2/3", 0.2289], ["O", "6g", 0.0812, 0.2255, 0.2364], ["O", "6g", 0.1544, 0.6789, 0.6942]], "relaxed_in": "vdW-DF-cx", "starting_structure": "a measured one from the Crystallography Open Database", "before_relaxation": {"space_group": "P321", "cell": {"a": 8.108, "c": 4.985}, "sites": [["Ca", "3e", 0.4241, 0, 0], ["Ga", "3f", 0.7457, 0, 0.5], ["Ta", "1a", 0, 0, 0], ["Si", "2d", "1/3", "2/3", 0.5502], ["O", "2d", "1/3", "2/3", 0.2305], ["O", "6g", 0.0849, 0.225, 0.2367], ["O", "6g", 0.1572, 0.6806, 0.6871]]}}, "measured": ["Measured at an unlisted temperature: a = 8.108 Å and c = 4.985 Å (Zeitschrift für Kristallographie - New Crystal Structures 218, 389, 2003; COD 8100499). The relaxed volume is 0.2% smaller. In the measured cell, the relaxed fractional coordinates put every atom within 0.05 Å of its measured place."], "notes_on_the_results": {"notes": ["Relaxed Ca₃Ga₃TaSi₂O₁₄: space group P321, 23 atoms in the primitive cell, 12.31 Å³ per atom, 4.64 g/cm³", "Neighbours: Ca has 8 O (4 at 2.34 to 2.36 and 4 at 2.67 to 2.86 Å). Ga has 4 O (2 at 1.85 and 2 at 1.87 Å) [GaO₄ tetrahedron, angles 102 to 128°]. Ta has 6 O at 1.99 Å [TaO₆ octahedron, angles 82 to 103°]. Si has 4 O (1 at 1.61 and 3 at 1.66 Å) [SiO₄ tetrahedron, angles 103 to 115°]. O1 has 1 Si at 1.61 Å and 3 Ca at 2.67 Å. O2 has 1 Ga at 1.85 Å, 1 Ta at 1.99 Å (Ga–O–Ta 115°) and 1 Ca at 2.34 Å. O3 has 1 Si at 1.66 Å, 1 Ga at 1.87 Å (Si–O–Ga 122°) and 2 Ca at 2.36 and 2.86 Å. The shortest Ga–Si distance is 3.09 Å, Ga–Ta 3.23 Å, Ca–Si 3.29 Å, Ca–Ta 3.44 Å, Ga–Ga 3.55 Å and Ca–Ga 3.61 Å.", "Formation energy: −2.759 eV per atom, from fcc Ca (space group Fm-3m), α-Ga (space group Cmce), bcc Ta (space group Im-3m), Si (space group Fd-3m) and O₂ molecules.", "Magnetism: no moments survive from a start with parallel spins.", "Band gap (vdW-DF-cx): 4.07 eV, indirect, from a point near k = (0, 0, 0.33) to Γ. The least direct gap is 4.13 eV, at Γ. Here k is in the reciprocal axes of the conventional cell."]}, "run_times": {"this_calculation": ["The learned potential PET-MAD, first guess at the structure, which DFT may not use (23 atoms): 10 s on 4 vCPUs (AMD EPYC).", "VASP, vdW-DF-cx single point, 2 runs (23 atoms): 1.9 min (72 k-points) and 3.8 min (36 k-points, spin-polarised, light settings) on 32 vCPUs (AMD EPYC).", "The learned potential PET-OMat, finite-difference Hessian to precondition DFT's relaxation (23 atoms): 12 s on 4 vCPUs (AMD EPYC).", "VASP, vdW-DF-cx relaxation (23 atoms, 36 k-points, 3 steps): 3.9 min on 32 vCPUs (AMD EPYC).", "VASP, vdW-DF-cx single point with band energies (23 atoms, 36 k-points, bands at 71 k-points): 6.2 min on 32 vCPUs (Intel Xeon).", "Together these used 8.5 vCPU-hours."]}}